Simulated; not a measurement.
{"formula": "KMgBi", "space_group": "P4/nmm", "property": "effective masses", "method": {"name": "r²SCAN+rVV10 without spin–orbit coupling or phonons, as the bare bands' conductivity masses, averaged over each edge's carriers at 300 K", "program": "The DFT code and BoltzTraP2 26.3.1", "known_error": "In our tests on two lead chalcogenides, of whose gaps spin–orbit coupling takes much, masses without it were about four times the measured ones or more."}, "notes": ["A carrier's mass is the harmonic mean over directions.", "The distance to the next band is the least at one k-point, among the states within 0.1 eV of the edge.", "Spin–orbit coupling splits a degenerate valence top, and can make the holes' density-of-states mass lighter.", "Values are capped at 50 mₑ. A heavier mass is only rough, and the interpolation's noise can make it far too light.", "The remaining notes are on the crystal's structure and ground state.", "The ground state's two gaps alone don't show whether spin–orbit coupling has inverted the bands.", "Without spin–orbit coupling, the gap in r²SCAN+rVV10 of a compound of Pb, Bi or Po can be far wider than the real one, as it is in PbTe and Bi₂Te₃.", "With spin–orbit coupling a gap in r²SCAN+rVV10 is usually too narrow, unless the bands are inverted, so it needn't be nearer the real one than the gap without."], "caution": "Some of these results are doubtful; see the notes after them.", "values": {"electron_mass_mₑ": 0.11, "electron_masses_by_direction_mₑ": {"in the ab plane": 0.1, "along c": 0.12}, "electron_density_of_states_mass_mₑ": 0.1, "effective_density_of_conduction_states_at_300_K_per_cm3": 8.2e+17, "conduction_bottom_at": "Γ", "distance_to_the_next_conduction_band_eV": 0.55, "hole_mass_mₑ": 0.53, "hole_masses_by_direction_mₑ": {"in the ab plane": 0.35, "along c": "over 50"}, "hole_density_of_states_mass_mₑ": 3.8, "effective_density_of_valence_states_at_300_K_per_cm3": 1.8e+20, "valence_top_at": "Z", "distance_to_the_next_valence_band_eV": 0.0}, "structure": {"origin_choice": 2, "cell": {"a": 4.871, "c": 8.343}, "sites": [["K", "2c", 0.25, 0.25, 0.3505], ["Mg", "2a", 0.75, 0.25, 0], ["Bi", "2c", 0.25, 0.25, 0.7933]], "relaxed_in": "r²SCAN+rVV10", "starting_structure": "a calculated one from the Materials Project"}, "ground_state": {"method": "r²SCAN+rVV10", "program": "dft", "energy_above_hull_meV_per_atom": 0, "magnetic_order": "none"}, "notes_on_the_results": {"notes": ["Spin–orbit coupling, which is left out, takes much of HSE06's gap, so the real masses may be far from these, and even several times lighter.", "The valence band comes within 0.02 eV of its top at Γ too.", "Holes, whose edge lies at Z: 0.35 mₑ in the ab plane and over 110 along c, with a harmonic mean of 0.53. Their band comes within 0.02 eV of that edge at Γ, where the gap counts as direct. Their density-of-states mass, with all bands and valleys, is 3.77 mₑ. Two bands meet at the edge.", "Spin–orbit coupling may invert these bands, which would make these masses false."]}, "run_times": {"this_property": ["r²SCAN+rVV10 single point with band energies, 3 runs (6 atoms, 128 k-points): from 6 s (bands at 1 k-point) to 14 s (bands at 117 k-points) on 4 vCPUs (AMD EPYC), summing to 27 s.", "r²SCAN+rVV10 single point with band energies, 4 runs (6 atoms, 128 k-points): from 5 s (bands at 320 k-points) to 8 s (bands at 249 k-points) on 16 vCPUs (AMD EPYC), summing to 26 s.", "BoltzTraP2, band interpolation and Boltzmann transport (6 atoms, 4 bands, 631 irreducible k-points): 15 s on 4 vCPUs (AMD EPYC).", "Together these used 9.7 vCPU-minutes."]}}